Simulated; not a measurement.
{"formula": "CrNi3Ir", "space_group": "P2_1/m", "property": "plasma frequency and Fermi velocity", "method": {"name": "r²SCAN", "program": "The DFT code and BoltzTraP2 26.3.1", "known_error": "In our tests on 28 metals, its plasma frequencies missed the measured ones by 13% in the median and were mostly too high, most of all in the magnets Fe and FeSn, at 1.7 and 2.6 times the measured."}, "notes": ["BoltzTraP2 interpolated the bands from 4984 irreducible k-points. The sums over the Fermi surface are at 300 K, without spin–orbit coupling. The plasma frequency is Drude's, unscreened. All electrons are taken to have one mean free path λ, which isn't calculated. Correlations that make electrons heavier are left out.", "These are the figures of the magnetic order that is given, and can change much with that order.", "The remaining notes are on the crystal's structure and ground state.", "r²SCAN puts the magnetic metals Cr, Fe and Co too low in energy beside many of their compounds, so one that has been made can seem unstable, most of all where that element is among its competing phases.", "r²SCAN can give a metal moments that are too large, or that the real one lacks, and can choose the wrong order."], "values": {"plasma_frequency_eV": 2.21, "rms_fermi_velocity_1e5_m_per_s": 1.41, "resistivity_times_mean_free_path_1e-16_ohm_m2": 16.0, "lowest_plasma_frequency_eV": 1.71, "highest_plasma_frequency_eV": 2.78, "resistivity_times_mean_free_path_along_best_axis_1e-16_ohm_m2": 10.4, "resistivity_times_mean_free_path_along_worst_axis_1e-16_ohm_m2": 24.1}, "structure": {"cell": {"a": 4.459, "b": 4.134, "c": 6.763, "beta": 109.1}, "sites": [["Cr", "2e", 0.1421, 0.25, 0.1048], ["Ni", "2e", 0.3452, 0.25, 0.5085], ["Ni", "2e", 0.5271, 0.25, 0.8986], ["Ni", "2e", 0.9275, 0.25, 0.6925], ["Ir", "2e", 0.7398, 0.25, 0.2963]], "relaxed_in": "r²SCAN", "starting_structure": "a calculated one from the Alexandria database"}, "ground_state": {"method": "r²SCAN", "program": "dft", "energy_above_hull_meV_per_atom": 107, "magnetic_order": "antiferromagnetic"}, "notes_on_the_results": {"notes": ["The plasma frequency is 2.78 eV along b, 2.00 at 3° from the normal to the ab plane and 1.71 at 3° from a, with a root mean square of 2.21. On their own k-mesh, these sums have 1.11 states per eV and atom at the Fermi level.", "The resistivity times λ is 10.4 × 10⁻¹⁶ Ω m² along b, 19.9 at 7° from the normal to the ab plane and 24.1 at 7° from a, with a harmonic mean of 16.0."]}, "run_times": {"this_property": ["r²SCAN single point with band energies, 39 runs (20 atoms, 384 k-points, spin-polarised): from 53 s (bands at 160 k-points) to 3.6 min (bands at 263 k-points) on 16 vCPUs, summing to 82 min.", "BoltzTraP2, band interpolation and Boltzmann transport, 4 runs (20 atoms, 30 bands): from 5 s (95 irreducible k-points) to 21 s (1,776 irreducible k-points) on 4 vCPUs (AMD EPYC), summing to 40 s.", "BoltzTraP2, band interpolation and Boltzmann transport (20 atoms, 30 bands, 4,984 irreducible k-points): 68 s on 32 vCPUs (AMD EPYC).", "Together these used 23 vCPU-hours."]}}